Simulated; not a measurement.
{"formula": "CuTiO3", "space_group": "P-1", "property": "phonon spectrum", "method": {"name": "harmonic phonons by finite displacements in r²SCAN", "program": "The DFT code for the forces and phonopy 4.13 for the interpolation, with our own scripts for the force constants and sums", "known_error": "In our tests of r²SCAN on magnetic insulators, mostly with a U, the highest optical frequency at Γ, without any longitudinal shift, was typically 1% from the measured one and at worst 35% (17 crystals), and the entropy, which lacks the spins' part, up to 22% too low (4)."}, "notes": ["The force constants are from frozen waves at 8 distinct wavevectors, on a superlattice that is at least 9 Å across.", "The LO–TO splitting is from Born charges and ε∞ found by perturbation theory with PBEsol+U, on the crystal as relaxed in PBEsol+U, with a U of 7 eV on Cu, so the longitudinal modes and the highest frequency are less sure than the rest.", "The optical frequencies at Γ are without the shift of the longitudinal modes.", "On a superlattice under 10 Å across the displacements may be off by 5% or more, since it has few of the long waves on which they rest.", "The sums over the modes are given whether or not the crystal survives to each temperature, and leave out anharmonicity, thermal expansion and the spins' part.", "An instability between the calculated wavevectors could be missed, as could a weak one to a uniform strain.", "The Debye temperature is that of a Debye spectrum with the same mean frequency, and can lie far from the usual one, which rests on the sound waves.", "The dispersion's lines are in the reciprocal axes of the conventional cell, and run from Γ up to the wave that doubles the primitive cell. A point with * is interpolated, which is least sure for the lowest branches, and can make a real mode imaginary. At ζ = 0 the longitudinal modes have their shift for that direction. On a superlattice under 10 Å across, a low mode with * can be off by half or more, as one was in our test of HfVGe.", "Wavevectors q are in the reciprocal axes of the conventional cell.", "The remaining notes are on the crystal's structure and ground state.", "r²SCAN can choose the wrong magnetic order, or give one to a crystal that really has none."], "caution": "The crystal's structure or ground state is in some doubt; see the notes after the results.", "values": {"has_imaginary_modes": false, "highest_frequency_cm-1": 797, "optical_frequencies_at_gamma_cm-1": [127, 131, 169, 217, 226, 231, 248, 280, 291, 300, 306, 327, 365, 369, 377, 387, 421, 443, 459, 489, 493, 496, 604, 612, 649, 706, 734], "highest_longitudinal_frequency_at_gamma_cm-1": 797, "frequencies_at_zone_boundary_cm-1": {"q = (0, 0, 1/2)": [68, 95, 128, 142, 151, 187, 188, 228, 229, 244, 260, 260, 298, 340, 350, 363, 373, 377, 387, 403, 438, 479, 489, 550, 552, 565, 613, 679, 725, 766], "q = (0, 1/2, 0)": [77, 115, 120, 137, 168, 173, 196, 220, 223, 235, 260, 276, 310, 318, 338, 346, 366, 369, 410, 426, 457, 461, 493, 508, 561, 615, 656, 676, 735, 742], "q = (1/2, 0, 0)": [93, 100, 116, 135, 149, 167, 194, 232, 254, 267, 279, 280, 292, 330, 338, 344, 365, 376, 407, 408, 452, 457, 469, 493, 597, 600, 649, 665, 725, 769], "q = (1/2, 1/2, 0)": [96, 101, 139, 144, 160, 187, 189, 216, 228, 236, 271, 286, 309, 319, 331, 346, 361, 374, 405, 432, 440, 445, 484, 501, 537, 621, 665, 683, 750, 758], "q = (1/2, 0, 1/2)": [98, 118, 125, 153, 172, 184, 186, 205, 216, 233, 262, 276, 278, 332, 344, 369, 377, 389, 415, 418, 478, 478, 489, 497, 544, 595, 600, 699, 721, 739], "q = (0, 1/2, 1/2)": [99, 104, 113, 152, 165, 179, 215, 232, 248, 248, 284, 288, 306, 316, 329, 347, 354, 370, 418, 420, 459, 460, 482, 490, 572, 584, 653, 715, 718, 746], "q = (1/2, 1/2, 1/2)": [99, 107, 126, 143, 157, 184, 197, 213, 223, 238, 269, 282, 307, 328, 342, 358, 382, 395, 399, 410, 443, 465, 501, 512, 535, 597, 645, 709, 712, 745]}, "dispersion_cm-1": {"(ζ, 0, 0)": {"ζ = 0": [0, 0, 0, 127, 134, 169, 217, 226, 233, 248, 282, 299, 300, 327, 365, 369, 377, 377, 396, 421, 456, 459, 489, 493, 583, 604, 649, 664, 734, 763], "ζ = 1/4*": [55, 72, 104, 119, 162, 168, 196, 211, 245, 249, 283, 290, 318, 330, 340, 360, 368, 371, 406, 420, 444, 458, 478, 498, 589, 599, 650, 668, 729, 767], "ζ = 1/2": [93, 100, 116, 135, 149, 167, 194, 232, 254, 267, 279, 280, 292, 330, 338, 344, 365, 376, 407, 408, 452, 457, 469, 493, 597, 600, 649, 665, 725, 769]}, "(0, ζ, 0)": {"ζ = 0": [0, 0, 0, 127, 147, 169, 217, 226, 247, 248, 280, 300, 306, 327, 337, 369, 377, 386, 421, 430, 459, 472, 489, 495, 516, 604, 649, 681, 734, 763], "ζ = 1/4*": [50, 79, 105, 127, 164, 178, 195, 216, 225, 247, 276, 294, 306, 320, 336, 356, 375, 391, 398, 429, 454, 471, 487, 504, 543, 610, 650, 681, 732, 755], "ζ = 1/2": [77, 115, 120, 137, 168, 173, 196, 220, 223, 235, 260, 276, 310, 318, 338, 346, 366, 369, 410, 426, 457, 461, 493, 508, 561, 615, 656, 676, 735, 742]}, "(0, 0, ζ)": {"ζ = 0": [0, 0, 0, 127, 138, 169, 217, 226, 232, 248, 283, 292, 300, 312, 327, 366, 369, 377, 397, 421, 459, 473, 489, 493, 569, 604, 627, 649, 734, 765], "ζ = 1/4*": [40, 77, 112, 127, 142, 176, 195, 216, 235, 246, 262, 291, 296, 328, 345, 361, 370, 377, 394, 410, 450, 477, 491, 508, 568, 590, 616, 668, 729, 766], "ζ = 1/2": [68, 95, 128, 142, 151, 187, 188, 228, 229, 244, 260, 260, 298, 340, 350, 363, 373, 377, 387, 403, 438, 479, 489, 550, 552, 565, 613, 679, 725, 766]}}, "density_of_states": {"bin_width_cm-1": 40, "percent_of_modes": [0, 1, 7, 7, 7, 8, 7, 6, 9, 9, 5, 7, 6, 2, 2, 4, 2, 4, 4, 1]}, "mean_frequency_cm-1": 366, "mean_frequency_by_element_cm-1": {"Cu": 202, "Ti": 309, "O": 440}, "debye_temperature_of_the_mean_frequency_K": 703, "widest_gap_cm-1": 0, "zero_point_energy_meV_per_atom": 68.1, "vibrational_free_energy_meV_per_atom": {"50 K": 68, "100 K": 67, "200 K": 59, "298 K": 44, "600 K": -38, "1000 K": -202}, "vibrational_entropy_J_per_K_mol_atoms": {"50 K": 0.8, "100 K": 3.8, "200 K": 11.3, "298 K": 18.1, "600 K": 33.0, "1000 K": 45.1}, "isochoric_heat_capacity_J_per_K_mol_atoms": {"50 K": 2.2, "100 K": 7.0, "200 K": 14.8, "298 K": 18.9, "600 K": 23.1, "1000 K": 24.2}, "isochoric_specific_heat_at_298_K_J_per_g_K": 0.594, "mean_on_site_force_constant_N_per_m": {"Cu": 197, "Ti": 346, "O": 211}, "rms_displacement_along_one_axis_at_298_K_Å": {"Cu": 0.078, "Ti": 0.069, "O": 0.079}, "rms_displacement_along_one_axis_at_0_K_Å": {"Cu": 0.041, "Ti": 0.04, "O": 0.055}, "rms_displacement_by_axis_at_298_K_Å": {"Cu": {"a": 0.072, "b": 0.074, "c": 0.063}, "Ti": {"a": 0.068, "b": 0.066, "c": 0.068}, "O": {"a": 0.076, "b": 0.075, "c": 0.074}}}, "structure": {"cell": {"a": 4.893, "b": 5.1, "c": 5.256, "alpha": 65.58, "beta": 88.07, "gamma": 63.66}, "sites": [["Cu", "2i", 0.1475, 0.2056, 0.4499], ["Ti", "2i", 0.3532, 0.791, 0.0546], ["O", "2i", 0.0454, 0.0026, 0.2476], ["O", "2i", 0.3128, 0.2398, 0.7609], ["O", "2i", 0.3889, 0.3765, 0.2067]], "relaxed_in": "r²SCAN", "starting_structure": "a calculated one from the Alexandria database"}, "ground_state": {"method": "r²SCAN", "program": "dft", "energy_above_hull_meV_per_atom": 50, "magnetic_order": "antiferromagnetic"}, "notes_on_the_results": {"notes": ["The zone's boundary is listed only where a wave doubles the cell. The softest mode there has 49% of its kinetic energy on O and 45% on Ti. O moves furthest.", "The spectrum has no gap wider than 6 cm⁻¹.", "The forces are those of its calculated antiferromagnetic order at 0 K.", "The remaining notes are on the crystal's structure and ground state.", "Without a U, the gap in r²SCAN of a compound with moments on an open d shell can be several times too narrow."]}, "run_times": {"this_property": ["r²SCAN single point, 145 runs (spin-polarised): from 18 s (20 atoms, 144 k-points) to 92 s (40 atoms, 72 k-points) on 16 vCPUs, summing to 2.1 h.", "PBEsol+U single point, 4 runs (20 atoms, spin-polarised): from 5 s (24 k-points, light settings) to 19 s (48 k-points) on 4 vCPUs (AMD EPYC), summing to 51 s.", "PBEsol+U single point (20 atoms, 196 k-points, spin-polarised): 19 s on 16 vCPUs (AMD EPYC).", "PBEsol+U search for the lowest filling of the orbitals, 2 runs (20 atoms, 18 k-points, spin-polarised, light settings): 6 to 27 s each on 4 vCPUs (AMD EPYC).", "PBEsol+U relaxation (20 atoms, 48 k-points, spin-polarised, 8 steps): 27 s on 16 vCPUs (AMD EPYC).", "PBEsol+U single point with band energies, 3 runs (20 atoms, 196 k-points, spin-polarised): from 23 s (bands at 30 k-points) to 44 s (bands at 186 k-points) on 16 vCPUs (AMD EPYC), summing to 96 s.", "PBEsol+U DFPT permittivity and Born charges with their ground state (20 atoms, 75 k-points, 144-point k-mesh for the field's response in a reduced basis, spin-polarised): 4.8 min on 16 vCPUs (AMD EPYC).", "phonopy, phonon spectrum and thermal properties from given force constants (10 atoms): 5 s on 4 vCPUs (AMD EPYC).", "phonopy, phonon density of states from given force constants (10 atoms): 3 s on 4 vCPUs (AMD EPYC).", "phonopy, phonon dispersion from given force constants (10 atoms): 2 s on 4 vCPUs (AMD EPYC).", "Together these used 35 vCPU-hours."]}}